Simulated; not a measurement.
{"material": "amorphous SiO₂/largely crystalline HfO₂ with an oxide layer of 75% Ta and 25% Ce", "family": "dipole layers between amorphous silica and largely crystalline hafnia", "design": {"dopant": "Ce", "codopant": "Ta", "share": 75}, "added_cations_1e14_per_cm2": {"Ce": 1.81, "Ta": 5.44}, "method": "Learned potentials made this structure. NEP89 quenched the two films, and PET-MAD relaxed them, and then, with every mass set to 25 u, melted the middle of the stack at 5000 K, held it at 3200 K for 4.5 ps, cooled it to 1400 K in 9 ps and then to 100 K, and relaxed it. r²SCAN at 500 eV (PAW, Γ point, dipole correction) then relaxed it for up to 12 steps, towards 0.12 eV/Å. Atoms tagged 0 stayed where the potentials put them, and those tagged 2 moved as one body. The undoped stacks' and crystalline oxides' values were calculated beforehand in the DFT code, with the same PAW files. A threshold shift is the vacuum step of a blank, which is the same stack with a layer of HfO₂, less this stack's.", "check_against_measurements": "This method missed its check: for six elements, differences between mean shifts were 0.32 V off, where 0.25 was allowed and predicting no change gives 0.44. That supports a large change's direction, and not its size. The other quantities are unchecked. No measured shift was compared for Ce.", "limits": "There is no silicon channel, gate metal or fixed charge, and the layer was put at the interface by hand. The potentials have no explicit long-range electrostatics. PET-MAD's energies favour large dipoles more than r²SCAN's do, so it probably exaggerates differences between layers. The slab's free faces can set its gap. The melt's height is fixed by an assumed volume for each oxide, which the added thickness mostly repeats.", "note": "This is one small glass. Its step scatters from glass to glass by 0.6 to 1.2 V, depending on the layer, so only the mean of many is a prediction. A state's shares are as the DFT code divides it among the atoms, and another division would give other shares.", "zero_of_the_shifts": "The blank only adds HfO₂ to HfO₂, which should shift nothing, yet its vacuum step lies 0.26 ± 0.05 V from that of the stack with no layer, for an unknown cause. So the zero of these shifts is unsure by about that much, and those from the blank were mostly more negative than the measured ones.", "threshold_shift_of_all_cells_V": {"mean": -0.377, "standard_error": 0.063, "cells": 125, "mean_from_the_stack_with_no_layer": -0.113}, "r2SCAN": {"vacuum_step_hafnia_less_silica_eV": -1.064, "slab_gap_eV": 1.012, "highest_filled_state_shares": {"O": 0.96, "Si": 0.0, "Hf": 0.04, "Ta": 0.0, "Ce": 0.0}, "lowest_empty_state_shares": {"O": 0.04, "Si": 0.0, "Hf": 0.0, "Ta": 0.0, "Ce": 0.95}, "threshold_shift_V": 0.29, "largest_force_left_eV_per_angstrom": 0.096, "dopants": {"Ce": {"effective_coordination_number": 4.67, "oxygen_bond_angstrom": 2.203, "share_of_its_oxygens_on_Si": 0.2, "share_of_its_oxygens_on_Hf": 0.2}, "Ta": {"effective_coordination_number": 4.86, "oxygen_bond_angstrom": 1.932, "share_of_its_oxygens_on_Si": 0.07, "share_of_its_oxygens_on_Hf": 0.63}}, "Si_O_Si_bridges": 46, "oxygens_on_one_Si": 4, "O_O_bonds": 0}, "structure_from_the_learned_potentials": {"cell_angstrom": [10.5, 10.5, 30.0], "elements": "O O O O O O Si O O O O Si O Si O O O O O O Si Si O O O Si O O Si Si O O Si O O O Si Si O O O Si O Si O Si O O O O O Si Si Si O O Si Si O Si O Si O Si O O O Si O O O Si O O O Hf O O O Hf Hf Hf O O O Hf Hf O O O O O O O O O O O Hf O O Hf O Hf O Hf O O Hf Hf O O Hf O O Hf Hf Hf O O O O O Hf Hf Hf O O O O O O Hf O O O Hf Hf O O Hf Hf O O O O O Ta O Ta Ta Ta O O O O Ta O Ce O O Ce O O O O O Ta O O O", "tags": "100011010110110101000100011010111101001101001011100110001101101100100010121122221211212212122221111112212112212121122112222121111212211211122212111111111111111111111111111", "positions_angstrom": [[10.368, 5.255, 12.546], [0.661, 9.747, 8.277], [6.392, 0.08, 6.012], [7.056, 6.276, 7.902], [9.029, 1.079, 11.86], [6.522, 4.483, 9.724], [3.548, 4.322, 8.523], [0.621, 0.337, 13.194], [1.014, 5.761, 5.654], [2.259, 8.796, 10.446], [6.066, 2.563, 16.866], [2.032, 4.522, 5.953], [3.761, 6.919, 11.679], [6.439, 9.287, 10.009], [0.21, 8.219, 6.159], [8.532, 2.049, 9.537], [8.786, 9.761, 7.001], [3.552, 5.409, 9.683], [6.623, 9.384, 8.426], [3.448, 2.837, 9.171], [7.683, 5.137, 8.832], [3.654, 8.48, 11.211], [4.848, 4.446, 7.554], [6.923, 8.059, 6.076], [3.56, 4.6, 5.301], [10.333, 6.004, 9.607], [4.858, 4.412, 11.76], [0.083, 6.417, 8.065], [1.646, 10.038, 9.571], [8.781, 2.547, 8.026], [7.318, 8.023, 10.563], [2.341, 4.695, 11.984], [5.202, 9.039, 13.542], [5.834, 10.479, 13.886], [0.452, 0.403, 5.898], [0.582, 2.721, 11.929], [10.4, 6.648, 6.455], [6.131, 1.59, 6.579], [0.564, 4.613, 10.057], [8.825, 7.394, 12.646], [1.228, 3.154, 5.504], [0.823, 4.269, 11.645], [7.602, 1.926, 7.138], [0.953, 1.858, 6.465], [0.206, 7.108, 10.736], [5.069, 4.354, 5.947], [8.747, 5.778, 9.85], [4.895, 8.908, 10.27], [7.086, 5.604, 12.075], [2.431, 1.623, 7.074], [10.278, 2.245, 7.519], [0.159, 1.151, 11.896], [7.819, 1.538, 10.908], [3.51, 1.493, 8.266], [5.62, 2.829, 5.627], [5.017, 1.381, 7.732], [7.366, 7.242, 11.995], [6.406, 4.3, 11.331], [8.871, 6.285, 5.969], [3.626, 5.358, 11.299], [0.8, 0.513, 10.538], [7.275, 6.494, 6.31], [6.305, 8.066, 12.874], [10.345, 6.905, 12.335], [2.263, 4.556, 7.565], [8.531, 4.134, 7.894], [6.856, 0.243, 10.652], [10.399, 9.663, 6.831], [6.222, 5.468, 5.555], [3.064, 0.186, 9.076], [0.779, 7.753, 13.293], [7.186, 9.444, 6.891], [6.959, 2.699, 14.401], [4.03, 10.282, 24.687], [3.569, 3.298, 17.701], [7.358, 2.014, 18.38], [9.266, 2.635, 22.685], [7.526, 7.842, 24.641], [7.532, 10.285, 24.69], [5.777, 3.883, 24.269], [5.554, 4.664, 20.711], [7.529, 1.224, 23.164], [4.147, 2.248, 15.149], [5.432, 5.828, 18.892], [4.028, 2.589, 24.636], [2.16, 0.034, 20.087], [4.032, 6.469, 23.164], [9.279, 0.105, 22.876], [5.155, 8.558, 19.691], [4.027, 5.032, 24.695], [0.138, 6.372, 20.999], [2.272, 2.629, 22.684], [0.532, 5.029, 24.699], [9.274, 7.883, 22.684], [5.781, 0.106, 22.872], [7.485, 5.658, 20.659], [0.711, 1.236, 21.118], [9.706, 5.565, 15.875], [9.488, 4.629, 20.554], [8.797, 8.159, 18.762], [7.491, 0.571, 21.119], [5.782, 9.134, 24.262], [5.775, 2.632, 22.681], [7.523, 6.478, 18.528], [7.527, 5.034, 24.699], [0.169, 7.77, 19.588], [0.732, 7.307, 17.762], [0.522, 2.587, 24.64], [9.276, 3.884, 24.274], [5.694, 10.139, 20.75], [5.781, 5.353, 22.88], [3.346, 10.316, 18.387], [7.529, 6.472, 23.169], [2.419, 5.515, 18.724], [2.205, 8.574, 15.541], [2.283, 9.131, 24.262], [0.533, 6.466, 23.167], [3.152, 1.401, 17.029], [3.777, 3.659, 20.454], [2.288, 7.878, 22.677], [7.522, 2.591, 24.642], [4.036, 7.84, 24.635], [9.28, 5.357, 22.887], [3.62, 7.095, 19.439], [4.029, 1.22, 23.162], [5.258, 4.383, 17.361], [6.243, 3.463, 19.254], [9.207, 8.448, 15.846], [8.675, 2.79, 17.004], [0.538, 7.837, 24.634], [0.806, 3.635, 17.393], [2.281, 5.351, 22.877], [9.28, 9.136, 24.267], [0.161, 9.759, 19.861], [7.168, 5.245, 16.98], [0.53, 10.278, 24.693], [9.394, 0.815, 20.438], [5.243, 9.514, 17.691], [4.234, 6.201, 21.085], [2.277, 0.103, 22.873], [0.528, 1.219, 23.166], [2.278, 3.883, 24.27], [5.962, 0.483, 18.954], [5.782, 7.882, 22.677], [1.528, 1.163, 16.009], [3.97, 0.528, 21.044], [1.97, 5.881, 15.764], [0.64, 5.573, 17.018], [8.679, 0.393, 18.598], [3.477, 7.146, 15.799], [8.419, 9.455, 17.15], [5.748, 1.416, 15.187], [9.648, 0.354, 16.238], [8.813, 2.715, 19.84], [4.575, 5.55, 15.931], [6.946, 0.085, 16.572], [10.377, 2.157, 16.316], [3.97, 7.763, 17.487], [0.496, 9.388, 14.733], [4.74, 8.128, 14.806], [0.798, 3.883, 20.366], [8.164, 4.237, 15.15], [10.0, 2.971, 14.755], [1.955, 1.737, 18.883], [9.401, 5.543, 18.763], [7.034, 2.819, 11.588], [4.488, 0.1, 16.218], [2.318, 3.624, 19.329], [3.886, 9.281, 12.607], [2.212, 8.384, 19.939], [6.803, 8.17, 17.436]]}, "structure_after_r2SCAN": {"cell_angstrom": [10.5, 10.5, 30.0], "elements": "O O O O O O Si O O O O Si O Si O O O O O O Si Si O O O Si O O Si Si O O Si O O O Si Si O O O Si O Si O Si O O O O O Si Si Si O O Si Si O Si O Si O Si O O O Si O O O Si O O O Hf O O O Hf Hf Hf O O O Hf Hf O O O O O O O O O O O Hf O O Hf O Hf O Hf O O Hf Hf O O Hf O O Hf Hf Hf O O O O O Hf Hf Hf O O O O O O Hf O O O Hf Hf O O Hf Hf O O O O O Ta O Ta Ta Ta O O O O Ta O Ce O O Ce O O O O O Ta O O O", "tags": "100011010110110101000100011010111101001101001011100110001101101100100010121122221211212212122221111112212112212121122112222121111212211211122212111111111111111111111111111", "positions_angstrom": [[10.434, 5.268, 12.555], [0.661, 9.747, 8.277], [6.392, 0.08, 6.012], [7.056, 6.276, 7.902], [9.021, 1.034, 11.854], [6.525, 4.461, 9.71], [3.548, 4.322, 8.523], [0.59, 0.328, 13.244], [1.014, 5.761, 5.654], [2.282, 8.805, 10.472], [6.417, 2.656, 16.966], [2.032, 4.522, 5.953], [3.738, 6.899, 11.703], [6.446, 9.298, 10.011], [0.21, 8.219, 6.159], [8.538, 2.046, 9.539], [8.786, 9.761, 7.001], [3.569, 5.408, 9.685], [6.623, 9.384, 8.426], [3.448, 2.837, 9.171], [7.683, 5.137, 8.832], [3.672, 8.464, 11.239], [4.848, 4.446, 7.554], [6.923, 8.059, 6.076], [3.56, 4.6, 5.301], [10.34, 5.993, 9.606], [4.887, 4.412, 11.766], [0.083, 6.417, 8.065], [1.652, 10.031, 9.58], [8.781, 2.547, 8.026], [7.365, 8.063, 10.56], [2.373, 4.618, 11.961], [5.246, 8.982, 13.585], [5.878, 10.401, 14.022], [0.452, 0.403, 5.898], [0.54, 2.708, 11.955], [10.4, 6.648, 6.455], [6.131, 1.59, 6.579], [0.563, 4.6, 10.059], [8.87, 7.401, 12.629], [1.228, 3.154, 5.504], [0.835, 4.246, 11.644], [7.602, 1.926, 7.138], [0.953, 1.858, 6.465], [0.235, 7.102, 10.728], [5.069, 4.354, 5.947], [8.752, 5.782, 9.845], [4.915, 8.878, 10.294], [7.102, 5.635, 12.009], [2.431, 1.623, 7.074], [10.278, 2.245, 7.519], [0.147, 1.128, 11.92], [7.82, 1.539, 10.908], [3.51, 1.493, 8.266], [5.62, 2.829, 5.627], [5.017, 1.381, 7.732], [7.414, 7.252, 11.973], [6.432, 4.308, 11.32], [8.871, 6.285, 5.969], [3.641, 5.338, 11.302], [0.81, 0.491, 10.57], [7.275, 6.494, 6.31], [6.354, 8.055, 12.876], [10.388, 6.907, 12.33], [2.263, 4.556, 7.565], [8.531, 4.134, 7.894], [6.827, 0.265, 10.647], [10.399, 9.663, 6.831], [6.222, 5.468, 5.555], [3.064, 0.186, 9.076], [0.815, 7.767, 13.301], [7.186, 9.444, 6.891], [7.231, 2.463, 14.513], [4.142, 10.393, 24.861], [3.792, 3.212, 17.913], [7.508, 2.011, 18.633], [9.378, 2.746, 22.86], [7.638, 7.952, 24.816], [7.644, 10.395, 24.864], [5.889, 3.994, 24.444], [5.65, 4.66, 20.926], [7.641, 1.335, 23.338], [4.412, 2.216, 15.406], [5.554, 5.812, 19.081], [4.14, 2.7, 24.811], [2.278, 0.035, 20.25], [4.144, 6.58, 23.338], [9.391, 0.216, 23.05], [5.288, 8.564, 19.891], [4.139, 5.143, 24.869], [0.269, 6.406, 21.182], [2.384, 2.74, 22.858], [0.644, 5.14, 24.873], [9.386, 7.994, 22.858], [5.893, 0.217, 23.046], [7.61, 5.661, 20.84], [0.837, 1.266, 21.28], [9.826, 5.455, 16.06], [9.62, 4.642, 20.763], [8.984, 8.135, 18.902], [7.579, 0.652, 21.298], [5.894, 9.245, 24.436], [5.887, 2.743, 22.855], [7.674, 6.463, 18.751], [7.639, 5.144, 24.873], [0.356, 7.76, 19.741], [0.858, 7.297, 17.884], [0.634, 2.698, 24.814], [9.388, 3.994, 24.448], [5.801, 10.174, 20.948], [5.893, 5.464, 23.054], [3.496, 10.309, 18.581], [7.641, 6.583, 23.343], [2.554, 5.501, 18.846], [2.306, 8.522, 15.648], [2.395, 9.242, 24.436], [0.645, 6.577, 23.341], [3.347, 1.353, 17.194], [3.887, 3.675, 20.598], [2.4, 7.989, 22.851], [7.634, 2.701, 24.816], [4.148, 7.95, 24.809], [9.392, 5.467, 23.061], [3.779, 7.079, 19.584], [4.141, 1.331, 23.336], [5.412, 4.36, 17.567], [6.366, 3.448, 19.468], [9.301, 8.468, 15.942], [8.948, 2.715, 17.31], [0.65, 7.948, 24.808], [1.033, 3.636, 17.583], [2.393, 5.462, 23.051], [9.392, 9.246, 24.441], [0.301, 9.735, 20.074], [7.334, 5.216, 17.234], [0.642, 10.389, 24.867], [9.521, 0.787, 20.648], [5.399, 9.48, 17.908], [4.341, 6.224, 21.263], [2.389, 0.214, 23.047], [0.64, 1.33, 23.341], [2.39, 3.993, 24.444], [6.074, 0.499, 19.133], [5.894, 7.992, 22.851], [1.778, 1.162, 16.088], [4.077, 0.555, 21.216], [2.093, 5.855, 15.883], [0.791, 5.566, 17.162], [8.765, 0.336, 18.845], [3.608, 7.121, 15.942], [8.594, 9.422, 17.338], [5.967, 1.288, 15.366], [9.953, 0.267, 16.589], [8.957, 2.705, 20.057], [4.698, 5.528, 16.158], [7.137, 0.074, 16.728], [10.654, 2.082, 16.583], [4.108, 7.777, 17.624], [0.606, 9.342, 14.795], [4.814, 8.035, 14.837], [0.932, 3.908, 20.514], [8.278, 3.978, 15.542], [10.155, 2.828, 15.028], [2.035, 1.708, 18.998], [9.543, 5.526, 18.964], [7.066, 2.832, 11.604], [4.666, 0.022, 16.403], [2.427, 3.61, 19.462], [3.937, 9.252, 12.648], [2.361, 8.368, 20.067], [6.954, 8.158, 17.652]]}, "run_times": ["melt and quench of 2 cells with the learned potential PET-MAD, 64 runs (171 atoms): 2,213 to 5,624 s each on 4 vCPUs (AMD EPYC, Intel Xeon).", "r²SCAN relaxation, 128 runs (171 atoms): 453 to 12,162 s each on 16 vCPUs (AMD EPYC, Intel Xeon).", "HSE06 single point, 4 runs (171 atoms): 829 to 1,451 s each on 16 vCPUs (Intel Xeon)."]}